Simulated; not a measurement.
{"formula": "Ba4PtTi2O10", "space_group": "Cmce", "property": "lattice thermal conductivity", "of": {"temperature_K": 300}, "method": {"name": "the phonons' Boltzmann equation with three-phonon, four-phonon and isotope scattering, and wave-like tunnelling between branches, on forces from r²SCAN", "program": "The DFT code, phono3py 4.13 and FourPhonon 1.3, with our own scripts for the force constants", "known_error": "In our test of r²SCAN near 300 K on 44 crystals that are bonded in three dimensions, it lay typically 13% above single crystals' measured values and 50% above polycrystals', and one in ten was off by a factor of 2."}, "notes": ["The crystal is taken as perfectly ordered, and any mixing of its elements on one kind of site, as in a solid solution, would usually lower the conductivity, and greatly if their masses differ widely.", "The conductivity is a mean over directions, for the perfect lattice as it is at 0 K, whether or not that survives to this temperature.", "The force constants were fitted to the forces in 44 randomly displaced supercells, with Born charges found by perturbation theory with r²SCAN.", "The strongest bonds set the cubic forces' share, which says little of a loosely held atom.", "The carriers' medians are weighted by the heat that each mode carries, and that of the free path needn't be the product of the other two. These medians follow whichever modes still carry the heat, so more scattering can raise them.", "Branches are counted from the lowest at each wavevector.", "The phonons' mesh has 162 wavevectors, and a listed mode's share of the heat is that of all its equivalent wavevectors together. The modes nearest Γ also stand for the longer waves that the mesh misses, so their shares, and those of the lowest frequencies, depend on the mesh.", "Tunnelling between branches is in the conductivity, and is left out of the shares of the heat and of the medians.", "The grains' walls are taken to scatter every phonon. The values by axis within one grain have the bulk crystal's tunnelling.", "An element's sites are numbered in the order in which the structure lists them.", "Wavevectors q are in the reciprocal axes of the conventional cell.", "The values leave out spin–orbit coupling.", "The remaining notes are on the crystal's structure and ground state.", "In our tests on compounds of Rh, Ir, Pd, Pt or Au with oxygen or a halogen, the gap in r²SCAN was typically 30 to 50% narrower than HSE06's, which may itself be too wide.", "With spin–orbit coupling a gap in r²SCAN is usually too narrow, so it needn't be nearer the real one than the gap without."], "caution": "The crystal's structure or ground state is in some doubt; see the notes after the results.", "structure": {"cell": {"a": 5.786, "b": 13.403, "c": 13.134}, "sites": [["Ba", "8f", 0, 0.0306, 0.3593], ["Ba", "8f", 0, 0.2346, 0.1049], ["Pt", "4a", 0, 0, 0], ["Ti", "8f", 0, 0.1368, 0.8444], ["O", "8e", 0.25, 0.3767, 0.25], ["O", "8f", 0, 0.0352, 0.151], ["O", "8f", 0, 0.2302, 0.351], ["O", "16g", 0.2251, 0.1095, 0.9615]], "relaxed_in": "r²SCAN", "starting_structure": "a calculated one from the Materials Project"}, "values": {"conductivity_W_per_m_K": 1.9, "conductivity_by_axis_W_per_m_K": {"a": 2.3, "b": 1.4, "c": 2.0}, "isotopically_pure_conductivity_W_per_m_K": 1.9, "conductivity_in_100_nm_grains_W_per_m_K": 1.6, "conductivity_by_axis_within_one_100_nm_grain_W_per_m_K": {"a": 2.0, "b": 1.2, "c": 1.7}, "frequency_below_which_heat_is_carried_in_100_nm_grains_cm-1": {"50%": 68, "90%": 373}, "percent_of_heat_by_the_lowest_three_branches_in_100_nm_grains": 42, "lattice_thermal_diffusivity_mm2_per_s": 0.84, "isochoric_heat_capacity_MJ_per_m3_K": 2.25, "heat_carriers": {"median_free_path_nm": 13, "median_speed_km_per_s": 2.3, "median_lifetime_ps": 5.4, "percent_of_heat_capacity_that_carries_half_the_heat": 0.9}, "frequency_below_which_heat_is_carried_cm-1": {"50%": 49, "90%": 346}, "percent_of_heat_by_frequency_cm-1": {"0 to 50": 51, "50 to 100": 21, "100 to 150": 7, "150 to 200": 4, "200 to 250": 2, "250 to 300": 3, "300 to 350": 3, "350 to 400": 3, "400 to 450": 1, "450 to 500": 1, "over 500": 4}, "percent_of_heat_by_branch": {"1": 20, "2": 19, "3": 13, "4": 3, "5": 2, "6": 2, "7 to 102": 42}, "modes_that_carry_the_most_heat": [{"branch": 3, "at": "q = (1/9, 0, 0)", "equivalent_wavevectors": 2, "frequency_cm-1": 34, "speed_km_per_s": 5.0, "lifetime_ps": 17, "percent_of_heat": 4.0}, {"branch": 3, "at": "q = (0, 0, 1/3)", "equivalent_wavevectors": 2, "frequency_cm-1": 39, "speed_km_per_s": 4.1, "lifetime_ps": 14, "percent_of_heat": 3.5}, {"branch": 2, "at": "q = (1/9, 0, 0)", "equivalent_wavevectors": 2, "frequency_cm-1": 16, "speed_km_per_s": 2.5, "lifetime_ps": 55, "percent_of_heat": 3.2}, {"branch": 1, "at": "q = (1/9, 0, 0)", "equivalent_wavevectors": 2, "frequency_cm-1": 16, "speed_km_per_s": 2.6, "lifetime_ps": 43, "percent_of_heat": 2.7}, {"branch": 2, "at": "q = (0, 0, 1/3)", "equivalent_wavevectors": 2, "frequency_cm-1": 24, "speed_km_per_s": 2.8, "lifetime_ps": 21, "percent_of_heat": 2.4}, {"branch": 1, "at": "q = (0, 0, 1/3)", "equivalent_wavevectors": 2, "frequency_cm-1": 22, "speed_km_per_s": 2.6, "lifetime_ps": 24, "percent_of_heat": 2.4}, {"branch": 1, "at": "q = (1/9, 1/3, 1/3)", "equivalent_wavevectors": 8, "frequency_cm-1": 34, "speed_km_per_s": 2.3, "lifetime_ps": 11, "percent_of_heat": 2.2}, {"branch": 1, "at": "q = (0, 1/3, 0)", "equivalent_wavevectors": 2, "frequency_cm-1": 21, "speed_km_per_s": 2.5, "lifetime_ps": 26, "percent_of_heat": 2.2}], "heat_capacity_weighted_anharmonic_linewidth_percent_of_frequency": 2.8, "cubic_forces_at_classical_thermal_displacements_percent_of_harmonic": 16, "four_phonon_percent_of_heat_carrying_phonons_scattering": 14, "tunnelling_percent_of_conductivity": 21}, "ground_state": {"method": "r²SCAN", "program": "dft", "energy_above_hull_meV_per_atom": 0, "magnetic_order": "none"}, "notes_on_the_results": {"notes": ["The conductivity would be 19% higher without four-phonon scattering, and unchanged in the relaxation-time approximation.", "Our own correction for the longest sound waves, which phono3py's mesh samples poorly, gives 12% of the conductivity.", "Tunnelling isn't calculated again for the mean values without four-phonon scattering, with one isotope of each element and in grains, but is held at 0.41 W/(m K).", "By the fitted force constants, the lowest optical mode at Γ is 55 cm⁻¹, with 47% of its kinetic energy on Ba (35% on Ba2 and 12% on Ba1), 24% on O (13% on O3) and 23% on Pt; and the lowest mode of the waves that double the cell, at q = (0, 0, 1/2), is 33 cm⁻¹, moving the atoms mostly along a, with 58% of its kinetic energy on Ba (29% on Ba2 and 29% on Ba1), 16% on Pt, 16% on O and 10% on Ti. Under 40 cm⁻¹ the fit can be off by tens of cm⁻¹, and can hide a weak instability.", "A separate calculation of its harmonic spectrum, by frozen waves, found no imaginary mode at its own wavevectors.", "The remaining notes are on the crystal's structure and ground state.", "The ground state's band edges weren't searched for again with spin–orbit coupling, so its gap with that may be too wide."]}, "run_times": {"this_property": ["Drawing of randomly displaced supercells: 2 s on 4 vCPUs (AMD EPYC).", "r²SCAN single point, 48 runs: from 12 s (102 atoms, 2 k-points) to 69 s (170 atoms, 4 k-points) on 16 vCPUs (AMD EPYC), summing to 23 min.", "r²SCAN DFPT permittivity and Born charges with their ground state (34 atoms, 30 k-points, further k-points of its own for the field's response): 55 s on 16 vCPUs (AMD EPYC).", "phono3py and FourPhonon, phonon Boltzmann transport with three-phonon scattering and randomly sampled four-phonon processes, after a fit of force constants to given forces (34 atoms, 162 three-phonon q-points): 7.2 min on 16 vCPUs (Intel Xeon).", "Together these used 8.4 vCPU-hours."]}}